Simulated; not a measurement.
{"film": "amorphous In–Zn oxide (In:Zn = 1:5)", "defect": "one added H", "method": "Plane-wave PAW DFT in VASP 6.6.1, with the potentials In_d, Ga_d_GW, Zn, O and H, at 450 eV, in a periodic amorphous cell of about 72 metal atoms, made self-consistent at the one k-point (¼, ¼, ¼). Each run begins with a rough one in PBEsol, which in a charged cell gives a BRMIX warning, as it starts from neutral atoms. Every run is a single point at a structure that r²SCAN relaxed in our DFT code, in a cell that a learned potential had quenched. A defect's structure is a minimum from a search about one site. It needn't be the lowest there, nor its charge the stable one. The cell has one defect for about 100 O, and a uniform background cancels any charge. Its O are matched to the perfect film's by the least movement, which also names any vacant site, and a distance from the defect is from the nearest of that site and its H. r²SCAN and LAK are meta-GGAs, and HSE06 is a screened hybrid. A shift is a core electron's binding energy, as XPS sees it, less its element's mean in the perfect cell. An initial-state shift has no hole, and is that of the depth of r²SCAN's 1s level, for the metals too. A shift with the hole comes from the cost in total energy of taking an electron from one atom's O 1s, In 3d, Ga 2p or Zn 2p shell and out of the cell, while the valence electrons relax, without spin, and the atoms and the other core electrons are held. That cost less the 1s level's depth is set against its mean over eight O, or two atoms of that metal, drawn at random from the perfect cell, and the difference is added to the initial-state shift. A defect's cell is aligned with the perfect one on the levels of the half of the atoms that lie furthest from the defect. The atoms described are any hydroxyl's O, the nearest metal to any H on metal and, where electrons are trapped, the nearby metal or pair of metals whose spheres gain most s electrons in r²SCAN. Beside an H, those must also match the metals that hold the electrons in our DFT code. If that leaves no O or no metal, the most changed one is added, which is that within 4 Å whose 1s level the defect moves most, up or down. In, Ga and Zn count as bonded to O within 2.65, 2.35 and 2.5 Å, and to H within 2.45, 2.2 and 2.25, and H to O within 1.3.", "film's_making": "The film is modelled by 6 cubic, periodic and stoichiometric cells of 150 atoms, with no surface and no hydrogen of their own. A learned potential cooled each from a melt, at 30 K/ps from 1,900 to 700 K, at no pressure. Most compositions were cooled more slowly, but those like this one then tend to crystallise. 2 more of this film's cells were dropped for beginning to crystallise. r²SCAN relaxed the cells to zero pressure, though a cube keeps a shear stress of about 1 GPa, and aged them: it put a vacancy (neutral, and +2) or a proton at each O, or a hydride beside each metal atom, relaxed, undid that and relaxed again, and kept any form that was over 0.04 eV lower with no O–O or metal–metal bond. A wider search can still find lower ones. A sputtered or ALD film isn't made so, and its structure may differ.", "known_errors": "An initial-state shift can have the wrong sign beside a defect: in our first 450 or so defects, r²SCAN's hole added 0.4 to 1.0 eV at a hydroxyl, and took 0.3 to 1.0 eV from a metal with trapped electrons, 0.2 ± 0.1 from a hydride's metal and 0.1 ± 0.2 from an O beside a vacancy. Beside a charged defect that was alone, with no free carriers, the shifts would be roughly 0.2 eV higher for each positive charge and lower for each negative one, which can be 100% of them, and that isn't added. The few drawn atoms leave the zero of the shifts with a hole unsure by about 0.04 eV, or 8% of a shift of 0.5 eV. In five defects' cells, a cutoff of 600 eV or four k-points moved r²SCAN's shifts by at most 0.01 eV, or 2% of their mean size. Between gases, such shifts were within about 5% of those of PySCF with all electrons, though each metal had only two or three gases. No larger cell was tried, and no second code has repeated a film.", "lab_check": "Against hydroxyls' measured O 1s shifts in eight crystalline hydroxides and oxyhydroxides, r²SCAN's were 14% (0.16 eV) off on average, mostly too small, which passes our bar of 25%. LAK's and HSE06's were 12% off. In amorphous InGaZnO₄, ZnGa₂O₄ and ZnAl₂O₄, seven separations of O 1s from a metal's line, less the same in that metal's own oxide, were 92% (0.23 eV) off in r²SCAN, which misses that bar, though the sources themselves scatter by 0.1 to 0.3 eV. The shifts of metal–metal bonds in GaSe and InSe had the right sign and were 33% too small, but are too few for a test. No shift at a vacancy or a hydride was checked.", "series": "XPS shifts: added H atoms in amorphous In–Zn oxide (In:Zn = 1:5)", "cell": {"name": "cell 6, site 99", "atoms_with_no_defect": "In12 Zn60 O78", "side_Å": 12.22, "film's_density_g/cm³": 5.92}, "charge": "+1", "hydrogen_is": "a hydroxyl", "atoms_within_4_Å_of_the_defect_or_described_below,_by_their_numbers_in_this_cell,_xyz_in_Å": "H 150: 0.00 0.00 0.00; O 131: -0.43 0.30 0.82; O 74: 1.04 -0.66 -1.92; Zn 69: 0.79 1.89 1.24; Zn 70: -2.05 1.23 -0.28; Zn 36: 0.06 -1.39 2.02; O 78: -0.42 2.03 -1.40; O 124: 2.36 1.06 0.31; O 147: 1.27 -2.25 0.72; Zn 25: 2.66 -0.85 0.38; Zn 59: 0.71 -2.53 -1.05; In 0: 1.79 1.31 -1.84; Zn 27: -2.18 -2.14 0.12; O 79: -2.98 -0.47 -0.69; Zn 43: -0.60 -1.04 -2.91; O 127: -1.20 -2.51 -1.52; O 130: -1.53 -2.52 2.05; O 125: 1.57 -0.95 3.10; O 135: 0.37 1.83 3.22; Zn 60: -1.84 1.87 -2.81; O 138: -3.36 1.63 1.10", "atoms": [{"line": "O 1s of atom 131", "is": "a hydroxyl's O", "neighbours_(and_how_many_O_each_metal_has)": "Zn at 2.04 Å (4 O), Zn at 2.13 Å (4 O), Zn at 2.17 Å (5 O); H at 0.975 Å", "from_the_defect_Å": 0.97, "in_the_perfect_film": "Zn at 1.88 Å (4 O), Zn at 1.90 Å (4 O), Zn at 1.94 Å (4 O)", "moved_from_there_Å": 1.44, "initial-state_shift_in_r²SCAN_eV": 0.9, "of_which_the_change_from_the_perfect_film_eV": 1.58, "shift_with_the_hole_eV": {"r²SCAN": 1.64, "LAK": 1.8, "HSE06": 1.67}}, {"line": "Zn 2p of atom 36", "is": "the most changed metal within 4 Å", "neighbours": "O at 1.92, 1.95, 1.97 and 2.13 Å; nearest metal Zn at 2.94 Å", "from_the_defect_Å": 2.45, "in_the_perfect_film": "O at 1.86, 1.87 and 1.94 Å; nearest metal Zn at 2.86 Å", "moved_from_there_Å": 0.45, "initial-state_shift_in_r²SCAN_eV": -0.08, "of_which_the_change_from_the_perfect_film_eV": -0.73, "shift_with_the_hole_eV": {"r²SCAN": -0.13, "LAK": -0.13, "HSE06": -0.11}}], "other_atoms_within_4_Å": {"columns": "the atom (and its neighbours), its distance from the defect in Å, its initial-state shift in r²SCAN, and the change in that from the perfect film, in eV", "rows": ["O 74 (InZn3) 2.28 -0.26 0.16", "Zn 69 (4 O) 2.39 0.56 0.61", "Zn 70 (5 O, was 4 O) 2.41 -0.06 0.34", "O 78 (In2Zn2, was In2Zn) 2.50 0.19 0.47", "O 124 (InZn3) 2.61 0.31 -0.01", "O 147 (Zn4) 2.68 -0.19 -0.16", "Zn 25 (4 O) 2.82 -0.20 -0.13", "Zn 59 (4 O) 2.83 -0.05 0.06", "In 0 (6 O) 2.88 -0.03 0.34", "Zn 27 (4 O) 3.05 0.19 0.06", "O 79 (InZn3) 3.10 -0.14 -0.03", "Zn 43 (4 O) 3.15 0.04 -0.01", "O 127 (Zn4) 3.17 0.24 0.02", "O 130 (Zn5, was Zn4) 3.59 0.18 -0.11", "O 125 (In2Zn) 3.61 -0.41 -0.13", "O 135 (InZn3) 3.72 0.62 0.17", "Zn 60 (4 O) 3.84 0.15 0.07", "O 138 (InZn3) 3.89 -0.12 0.53"]}, "initial-state_shifts_in_r²SCAN_of_the_cell's_77_O_other_than_a_hydroxyl's": {"mean_change_from_the_perfect_film_of_the_10_within_4_Å_eV": 0.09, "greatest_eV": {"here": 0.74, "at_the_same_sites_in_the_perfect_film": 0.56}, "number_over_+0.8_eV": {"here": 0, "at_the_same_sites_in_the_perfect_film": 0}}, "rough_addition_to_the_shifts_beside_the_defect_if_it_were_alone,_with_no_background_or_free_carriers,_as_a_point_charge_in_the_film's_calculated_static_permittivity_eV": 0.23, "mean_seconds_for_one_hole_on_16_vCPUs,_with_the_last_two_starting_from_r²SCAN's_orbitals": {"the start in PBEsol": 164, "r²SCAN": 284, "LAK": 464, "HSE06": 2010}, "run_times": ["r²SCAN ground state, with core levels and field gradients, in VASP, 2 runs (150 to 151 atoms): 336 to 516 s each on 16 vCPUs (AMD EPYC).", "single points with a core hole in r²SCAN, then LAK, then HSE06, in VASP, 2 runs (151 atoms): 2,679 to 3,169 s each on 16 vCPUs (AMD EPYC, Intel Xeon).", "LAK ground state, with core levels and field gradients, in VASP (151 atoms): 581 s on 16 vCPUs (Intel Xeon).", "HSE06 ground state, with core levels and field gradients, in VASP (151 atoms): 1,884 s on 16 vCPUs (AMD EPYC)."]}